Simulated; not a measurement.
{"formula": "LaS2", "space_group": "Pnma", "property": "infrared spectrum", "method": {"name": "r²SCAN, from the harmonic vibrations at Γ and the Born charges", "program": "dft", "known_error": "In our tests of r²SCAN on 200 measured infrared and Raman lines of 41 crystals, half of the frequencies were within 1.6% and nine in ten within 7%, soft ones worst, but no intensity was compared with a measurement."}, "notes": ["By symmetry, the optical modes are 10Ag + 8B1g + 10B2g + 8B3g, seen in Raman spectra alone; 9B1u + 7B2u + 9B3u, seen in infrared spectra alone; and 8Au, seen in neither.", "Only a few kinds of bond are examined in naming a mode's motion, so it may also stretch others.", "The lines are at their harmonic, transverse frequencies. Stability away from Γ wasn't calculated. Intensities are areas, averaged over directions and for a mole of the formula as it's written. A relative one has the largest as 100, and is null where symmetry forbids the line. Brackets give the direction of the field that is absorbed. Only the main shares of the kinetic energy are given."], "values": {"infrared_active_lines": 25, "strongest_line_cm-1": 187, "its_intensity_km_per_mol": 398, "total_intensity_km_per_mol": 1306, "highest_polar_longitudinal_frequency_cm-1": 447, "lines": [{"frequency_cm-1": 46, "symmetry": "Au", "relative_intensity": null, "raman_active": false, "kinetic_energy": "La 83%, S 17%"}, {"frequency_cm-1": 49, "symmetry": "B2u (∥ b)", "relative_intensity": 0, "raman_active": false, "kinetic_energy": "La 82%, S 18%"}, {"frequency_cm-1": 52, "symmetry": "Ag", "relative_intensity": null, "raman_active": true, "kinetic_energy": "La 73%, S 27%"}, {"frequency_cm-1": 53, "symmetry": "B2g", "relative_intensity": null, "raman_active": true, "kinetic_energy": "La 75%, S 25%"}, {"frequency_cm-1": 67, "symmetry": "B3g", "relative_intensity": null, "raman_active": true, "kinetic_energy": "La 94%"}, {"frequency_cm-1": 73, "symmetry": "B1g", "relative_intensity": null, "raman_active": true, "kinetic_energy": "La 95%"}, {"frequency_cm-1": 78, "symmetry": "Ag", "relative_intensity": null, "raman_active": true, "kinetic_energy": "La 93%"}, {"frequency_cm-1": 79, "symmetry": "B3u (∥ a)", "relative_intensity": 0, "raman_active": false, "kinetic_energy": "La 93%"}, {"frequency_cm-1": 82, "symmetry": "Au", "relative_intensity": null, "raman_active": false, "kinetic_energy": "La 88%"}, {"frequency_cm-1": 83, "symmetry": "B1g", "relative_intensity": null, "raman_active": true, "kinetic_energy": "La 97%"}, {"frequency_cm-1": 84, "symmetry": "B2u (∥ b)", "relative_intensity": 2, "raman_active": false, "kinetic_energy": "La 97%"}, {"frequency_cm-1": 88, "symmetry": "B2g", "relative_intensity": null, "raman_active": true, "kinetic_energy": "La 76%, S 24%"}, {"frequency_cm-1": 90, "symmetry": "B3g", "relative_intensity": null, "raman_active": true, "kinetic_energy": "La 90%"}, {"frequency_cm-1": 92, "symmetry": "B1u (∥ c)", "relative_intensity": 6, "raman_active": false, "kinetic_energy": "La 85%"}, {"frequency_cm-1": 101, "symmetry": "B3u (∥ a)", "relative_intensity": 3, "raman_active": false, "kinetic_energy": "La 70%, S 30%"}, {"frequency_cm-1": 102, "symmetry": "B1g", "relative_intensity": null, "raman_active": true, "kinetic_energy": "La 77%, S 23%"}, {"frequency_cm-1": 121, "symmetry": "Ag", "relative_intensity": null, "raman_active": true, "kinetic_energy": "S 72%, La 28%", "motion": "shifts S₂ groups"}, {"frequency_cm-1": 123, "symmetry": "B3u (∥ a)", "relative_intensity": 8, "raman_active": false, "kinetic_energy": "S 87%", "motion": "shifts S₂ groups"}, {"frequency_cm-1": 133, "symmetry": "Ag", "relative_intensity": null, "raman_active": true, "kinetic_energy": "S 65%, La 35%", "motion": "shifts S₂ groups"}, {"frequency_cm-1": 137, "symmetry": "B1u (∥ c)", "relative_intensity": 4, "raman_active": false, "kinetic_energy": "S 70%, La 30%", "motion": "shifts S₂ groups"}, {"frequency_cm-1": 145, "symmetry": "B2g", "relative_intensity": null, "raman_active": true, "kinetic_energy": "S 67%, La 33%", "motion": "shifts S₂ groups"}, {"frequency_cm-1": 147, "symmetry": "B3g", "relative_intensity": null, "raman_active": true, "kinetic_energy": "La 75%, S 25%"}, {"frequency_cm-1": 152, "symmetry": "Au", "relative_intensity": null, "raman_active": false, "kinetic_energy": "S 83%, La 17%", "motion": "stretches La–S"}, {"frequency_cm-1": 154, "symmetry": "B2g", "relative_intensity": null, "raman_active": true, "kinetic_energy": "La 79%, S 21%"}, {"frequency_cm-1": 155, "symmetry": "B2u (∥ b)", "relative_intensity": 0, "raman_active": false, "kinetic_energy": "S 88%", "motion": "stretches La–S"}, {"frequency_cm-1": 155, "symmetry": "B1u (∥ c)", "relative_intensity": 35, "raman_active": false, "kinetic_energy": "S 83%, La 17%", "motion": "stretches La–S"}, {"frequency_cm-1": 156, "symmetry": "Au", "relative_intensity": null, "raman_active": false, "kinetic_energy": "La 82%, S 18%"}, {"frequency_cm-1": 157, "symmetry": "B3u (∥ a)", "relative_intensity": 5, "raman_active": false, "kinetic_energy": "S 87%", "motion": "shifts S₂ groups"}, {"frequency_cm-1": 157, "symmetry": "B3u (∥ a)", "relative_intensity": 52, "raman_active": false, "kinetic_energy": "S 86%", "motion": "stretches La–S"}, {"frequency_cm-1": 165, "symmetry": "B1u (∥ c)", "relative_intensity": 12, "raman_active": false, "kinetic_energy": "La 53%, S 47%"}, {"frequency_cm-1": 168, "symmetry": "Ag", "relative_intensity": null, "raman_active": true, "kinetic_energy": "S 56%, La 44%"}, {"frequency_cm-1": 169, "symmetry": "B1g", "relative_intensity": null, "raman_active": true, "kinetic_energy": "S 98%", "motion": "stretches La–S"}, {"frequency_cm-1": 171, "symmetry": "B3g", "relative_intensity": null, "raman_active": true, "kinetic_energy": "S 76%, La 24%", "motion": "stretches La–S"}, {"frequency_cm-1": 172, "symmetry": "Ag", "relative_intensity": null, "raman_active": true, "kinetic_energy": "S 81%, La 19%"}, {"frequency_cm-1": 175, "symmetry": "B2g", "relative_intensity": null, "raman_active": true, "kinetic_energy": "S 86%", "motion": "shifts S₂ groups"}, {"frequency_cm-1": 182, "symmetry": "B1u (∥ c)", "relative_intensity": 32, "raman_active": false, "kinetic_energy": "S 64%, La 36%"}, {"frequency_cm-1": 187, "symmetry": "B2u (∥ b)", "relative_intensity": 100, "raman_active": false, "kinetic_energy": "S 66%, La 34%", "motion": "stretches La–S"}, {"frequency_cm-1": 189, "symmetry": "Au", "relative_intensity": null, "raman_active": false, "kinetic_energy": "S 83%, La 17%", "motion": "stretches La–S"}, {"frequency_cm-1": 196, "symmetry": "B2g", "relative_intensity": null, "raman_active": true, "kinetic_energy": "S 85%, La 15%", "motion": "stretches La–S"}, {"frequency_cm-1": 204, "symmetry": "B3g", "relative_intensity": null, "raman_active": true, "kinetic_energy": "S 94%", "motion": "stretches La–S"}, {"frequency_cm-1": 217, "symmetry": "B2g", "relative_intensity": null, "raman_active": true, "kinetic_energy": "S 97%"}, {"frequency_cm-1": 218, "symmetry": "B1u (∥ c)", "relative_intensity": 7, "raman_active": false, "kinetic_energy": "S 94%"}, {"frequency_cm-1": 220, "symmetry": "Au", "relative_intensity": null, "raman_active": false, "kinetic_energy": "S 92%", "motion": "stretches La–S"}, {"frequency_cm-1": 225, "symmetry": "B2u (∥ b)", "relative_intensity": 0, "raman_active": false, "kinetic_energy": "S 93%", "motion": "stretches La–S"}, {"frequency_cm-1": 226, "symmetry": "B3u (∥ a)", "relative_intensity": 35, "raman_active": false, "kinetic_energy": "S 94%", "motion": "stretches La–S"}, {"frequency_cm-1": 231, "symmetry": "B3g", "relative_intensity": null, "raman_active": true, "kinetic_energy": "S 95%", "motion": "stretches La–S"}, {"frequency_cm-1": 236, "symmetry": "B1g", "relative_intensity": null, "raman_active": true, "kinetic_energy": "S 96%"}, {"frequency_cm-1": 236, "symmetry": "Ag", "relative_intensity": null, "raman_active": true, "kinetic_energy": "S 98%", "motion": "stretches La–S"}, {"frequency_cm-1": 238, "symmetry": "B1g", "relative_intensity": null, "raman_active": true, "kinetic_energy": "S 94%", "motion": "stretches La–S"}, {"frequency_cm-1": 244, "symmetry": "Ag", "relative_intensity": null, "raman_active": true, "kinetic_energy": "S 97%", "motion": "stretches La–S"}, {"frequency_cm-1": 249, "symmetry": "B3g", "relative_intensity": null, "raman_active": true, "kinetic_energy": "S 94%", "motion": "turns S₂ groups"}, {"frequency_cm-1": 254, "symmetry": "B3u (∥ a)", "relative_intensity": 6, "raman_active": false, "kinetic_energy": "S 98%", "motion": "turns S₂ groups"}, {"frequency_cm-1": 255, "symmetry": "Ag", "relative_intensity": null, "raman_active": true, "kinetic_energy": "S 97%", "motion": "turns S₂ groups"}, {"frequency_cm-1": 259, "symmetry": "B1u (∥ c)", "relative_intensity": 0, "raman_active": false, "kinetic_energy": "S 100%", "motion": "turns S₂ groups"}, {"frequency_cm-1": 260, "symmetry": "Au", "relative_intensity": null, "raman_active": false, "kinetic_energy": "S 95%", "motion": "turns S₂ groups"}, {"frequency_cm-1": 261, "symmetry": "B2u (∥ b)", "relative_intensity": 3, "raman_active": false, "kinetic_energy": "S 99%", "motion": "stretches La–S"}, {"frequency_cm-1": 261, "symmetry": "B2g", "relative_intensity": null, "raman_active": true, "kinetic_energy": "S 99%", "motion": "turns S₂ groups"}, {"frequency_cm-1": 263, "symmetry": "B1g", "relative_intensity": null, "raman_active": true, "kinetic_energy": "S 82%, La 18%", "motion": "shifts S₂ groups"}, {"frequency_cm-1": 278, "symmetry": "B2u (∥ b)", "relative_intensity": 0, "raman_active": false, "kinetic_energy": "S 100%", "motion": "turns S₂ groups"}, {"frequency_cm-1": 279, "symmetry": "B1g", "relative_intensity": null, "raman_active": true, "kinetic_energy": "S 99%", "motion": "turns S₂ groups"}, {"frequency_cm-1": 279, "symmetry": "B1u (∥ c)", "relative_intensity": 11, "raman_active": false, "kinetic_energy": "S 96%", "motion": "stretches La–S"}, {"frequency_cm-1": 282, "symmetry": "Au", "relative_intensity": null, "raman_active": false, "kinetic_energy": "S 99%", "motion": "stretches La–S"}, {"frequency_cm-1": 282, "symmetry": "B2g", "relative_intensity": null, "raman_active": true, "kinetic_energy": "S 97%", "motion": "stretches La–S"}, {"frequency_cm-1": 285, "symmetry": "B3u (∥ a)", "relative_intensity": 0, "raman_active": false, "kinetic_energy": "S 78%, La 22%", "motion": "stretches La–S"}, {"frequency_cm-1": 287, "symmetry": "B3g", "relative_intensity": null, "raman_active": true, "kinetic_energy": "S 98%", "motion": "stretches La–S"}, {"frequency_cm-1": 434, "symmetry": "B2g", "relative_intensity": null, "raman_active": true, "kinetic_energy": "S 100%", "motion": "stretches S–S"}, {"frequency_cm-1": 434, "symmetry": "B1u (∥ c)", "relative_intensity": 0, "raman_active": false, "kinetic_energy": "S 100%", "motion": "stretches S–S"}, {"frequency_cm-1": 444, "symmetry": "B3u (∥ a)", "relative_intensity": 5, "raman_active": false, "kinetic_energy": "S 100%", "motion": "stretches S–S"}, {"frequency_cm-1": 444, "symmetry": "Ag", "relative_intensity": null, "raman_active": true, "kinetic_energy": "S 100%", "motion": "stretches S–S"}]}, "structure": {"cell": {"a": 8.183, "b": 16.423, "c": 4.165}, "sites": [["La", "8d", 0.13, 0.1117, 0.216], ["S", "4c", 0.0995, 0.25, 0.6592], ["S", "4c", 0.3939, 0.25, 0.143], ["S", "8d", 0.1255, 0.5672, 0.2378]], "relaxed_in": "r²SCAN", "starting_structure": "a measured one from the Crystallography Open Database"}, "ground_state": {"method": "r²SCAN", "program": "dft", "energy_above_hull_meV_per_atom": 0, "magnetic_order": "none"}, "notes_on_the_results": {"notes": ["The Born charges, as means over directions and each element's atoms, are 4.16 for La and −2.08 for S. A line's dipole needn't follow from the mean Born charges, since their principal values run from −3.11 to −0.03 for S.", "The remaining notes are on the crystal's structure and ground state.", "At its size, the gap in r²SCAN is typically 20 to 40% too narrow, by our tests, and can be under half the real one."]}, "run_times": {"this_property": ["r²SCAN DFPT Γ-point phonons, permittivity and Born charges with their ground state (24 atoms, 40 k-points, further k-points of its own for the field's response): 2.1 min on 16 vCPUs (AMD EPYC)."]}}